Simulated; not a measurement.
{"formula": "KZr2F8", "space_group": "C2/m", "property": "magnetic ordering temperature, exchange couplings and magnons", "method": {"name": "r²SCAN linear response, with a classical Monte Carlo", "program": "The DFT code and UppASD 6.0.2"}, "notes": ["These values belong to the calculated collinear order, which may well not be the real one, and another order would have others.", "The spins are turned slightly, with all the electrons free to relax, and the energy is mapped on E = −Σ J e·e over pairs of unit vectors, so a positive J favours parallel spins.", "The Curie–Weiss temperature is much rougher than an ordering temperature, and can have the wrong sign where couplings compete.", "A coupling's neighbours are the number of such pairs that an atom of its first site has, on average.", "The remaining notes are on the crystal's structure and ground state.", "Without a U, r²SCAN can turn an insulating oxide or halide with moments into a metal.", "r²SCAN can give a metal moments that are too large, or that the real one lacks, and can choose the wrong order."], "caution": "Some of these results are doubtful; see the notes after them.", "structure": {"cell": {"a": 6.701, "b": 10.097, "c": 4.158, "beta": 100.55}, "sites": [["K", "2a", 0, 0, 0], ["Zr", "4h", 0, 0.3203, 0.5], ["F", "4g", 0, 0.2664, 0], ["F", "4i", 0.4066, 0, 0.2332], ["F", "8j", 0.1908, 0.1432, 0.5659]], "relaxed_in": "r²SCAN", "starting_structure": "a calculated one from the Alexandria database"}, "values": {"curie_temperature_K": 77, "mean_field_temperature_K": 147, "curie_weiss_temperature_K": 147, "model_keeps_the_order": true, "magnon_bandwidth_meV": 341, "spin_wave_stiffness_meV_Å2": 212, "exchange_stiffness_pJ_per_m": 0.62, "mean_spins_with_what_they_induce_μB": {"Zr": 0.5}, "chief_couplings": [{"pair": "Zr–Zr", "distance_Å": 3.64, "neighbours": 2, "J_meV": 6.1}, {"pair": "Zr–Zr", "distance_Å": 3.64, "neighbours": 1, "J_meV": 2.9}, {"pair": "Zr–Zr", "distance_Å": 4.16, "neighbours": 2, "J_meV": 14.0}, {"pair": "Zr–Zr", "distance_Å": 5.04, "neighbours": 2, "J_meV": -0.7}, {"pair": "Zr–Zr", "distance_Å": 5.52, "neighbours": 2, "J_meV": -0.38}, {"pair": "Zr–Zr", "distance_Å": 5.97, "neighbours": 2, "J_meV": -0.6}]}, "ground_state": {"method": "r²SCAN", "program": "dft", "energy_above_hull_meV_per_atom": 25, "magnetic_order": "ferromagnetic", "kind_of_order_is_decided_in_this_method": false}, "notes_on_the_results": {"notes": ["No d or f shell in it has a moment of over 0.25 μB, so the model takes the atoms with the largest moments for its spins. Such moments needn't act as rigid spins, so its temperatures may be far off.", "An oxide or a halide without a gap is often a false metal, whose couplings can be far from the real crystal's.", "In this calculation it is a metal.", "All of one atom's couplings add up to: Zr +38.1 meV. The model fades them out between 12 and 24 Å, and each sum is of the faded ones, though the chief couplings are given whole.", "In the model this order is stable against every small turn, so no spiral, canting or other order lies lower.", "Moments this small change their size as they turn, which the model leaves out, so the temperatures may be wrong by a factor of two or more.", "The magnons are from linear spin-wave theory without anisotropy. Their stiffness is the geometric mean of three principal values that run from 82 to 690 meV Å². The higher magnons would be broadened by the electrons' spin flips. The model holds these small moments at a fixed size, so its magnons may be far off.", "The response is on a k-mesh of 648 points, with a smearing of 0.1 eV.", "A metal's distant couplings converge slowly. In our test on 142 metals of up to 16 atoms, by the force theorem, a k-mesh 1.5 times as fine, with the couplings faded out by 36 Å, changed the mean-field temperature by a median 1%. It changed those stiffnesses and magnon speeds that we would give as values by a median 3%, and one in ten by over 14%, and it reversed the order's stability against small turns in 9 of the metals.", "The remaining notes are on the crystal's structure and ground state.", "The magnetic order is undecided, since the lowest states are too close to rank with confidence.", "The ground state's Fermi level lies about 0.6 eV above a gap of about 5.8 eV, with 1 electron between them for every 11 atoms."]}, "run_times": {"this_property": ["r²SCAN single point (11 atoms, 120 k-points, spin-polarised, light settings): 6 s on 4 vCPUs (AMD EPYC).", "r²SCAN single point with exchange couplings (11 atoms, 648 k-points, spin-polarised): 11 min on 8 vCPUs (Intel Xeon).", "UppASD, classical Heisenberg Monte Carlo temperature scan with the model's ground state and spin waves (2 spins and 843 couplings per cell, supercells of some thousands of spins): 3.7 min on 2 vCPUs (AMD EPYC).", "Together these used 95 vCPU-minutes."]}}